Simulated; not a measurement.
{"reaction": "Mo(iPrCp)2H2 + NH3 → Mo(iPrCp)H2(NH2) + iPrCpH", "what": "Exchange of iPrCp in dihydridobis(isopropylcyclopentadienyl)molybdenum with NH3, in the gas", "ligands": {"iPrCp": "isopropylcyclopentadienyl", "NH2": "amido"}, "about": "Each species is calculated as one uncharged molecule in vacuum, in its lowest form found, whatever its form in a real solid, liquid or vapour. Molecules are chosen to fill series, and some have never been made.", "series": ["Exchange of X in MoH2X2 with NH3, in the gas"], "method": {"program": "The DFT code, in Gaussian basis sets, with all electrons and scalar relativity (X2C).", "structures": "Shapes, conformers and spins were searched with the learned potential OrbMol-v2. The lowest few of each spin were then relaxed in PBE0-D3(BJ), which also gave the harmonic vibrations. That used x2c-TZVPPall on C and H, and the energies' basis on other atoms.", "energies": "Single points on those structures, each with a search for lower electronic states, in x2c-TZVPPall (quadruple zeta from K on) with added diffuse functions, and with no counterpoise correction. Open shells are unrestricted, and so is a singlet where that lowers it. Each species has the spin that is lowest in ωB97M-V, which is the main method. ωB97M(2) is a double hybrid. Its second-order term can fail badly for a partly filled d shell, above all in the first row.", "CCSD(T)": "On restricted Hartree–Fock orbitals, in x2c-TZVPPall, plus MP2's change on going to x2c-QZVPPall with added diffuse functions. Hf to Hg instead have cc-pwCVTZ-PP and cc-pwCVQZ-PP, with core potentials. The valence is correlated, with any shells just under it, and the rest is frozen. It isn't extrapolated to a complete basis.", "thermal_terms": "An ideal gas at 1 bar, of rigid rotors with PBE0-D3(BJ)'s unscaled harmonic vibrations. The entropy of modes under about 100 cm⁻¹ is damped by Grimme's formula. Only one conformer counts, so entropies and free energies of floppy molecules are rough. All the methods share these terms, and the spin–orbit shift.", "charges_and_bond_orders": "Intrinsic charges and spin populations come from the DFT code's own form of intrinsic atomic orbitals, and bond orders are Wiberg–Mayer indices in similar orbitals.", "spin_orbit_coupling": "Its shift is that of self-consistent two-component PBE0, in a triple-zeta basis with spin–orbit core potentials on heavy atoms. A light degenerate radical has its first-order lowering instead, and a free F, Cl or Br atom has its hydride's shift plus that lowering (an atom's from the DFT code's built-in PBE atom)."}, "check_against_measurements": "This reaction counts as unchecked, as the check had too few cases like it. On 30 measured exchange enthalpies (nearly all the mean, per ligand, of replacing all of a centre's halides, methyls or hydrides with HF or water), ωB97M-V is off by a mean of 5 kJ/mol (11%), and passes the marks that were set beforehand.", "check_of_the_search": "Of 139 random reactions that were searched again, with 2.5 times the effort and other random starts, 0 of 263 species and 2 of 32 saddles came out over 4 kJ/mol lower. The largest fall in a barrier was 41 kJ/mol (13%). The reaction enthalpies moved by a mean of 0.1 kJ/mol (0.04%). That leaves out 1 whose repeat hadn't ended.", "doubts": ["Some of these results are doubtful; see the notes after them."], "products_less_reactants": {"enthalpy_at_298_K_kJ_per_mol": {"ωB97M-V": 221.6, "PBE0-D3(BJ)": 221.8, "r²SCAN-D4": 206.2, "ωB97M(2)": 247.4, "CCSD(T)": 233.5}, "agreement": "The 5 values agree on its sign. They span 41 kJ/mol, or 19% of ωB97M-V's.", "its_parts_kJ_per_mol": {"ωB97M-V electronic energy": 229.8, "spin–orbit shift": -0.2, "PBE0-D3(BJ) zero-point energy": -7.1, "heating to 298 K": -0.9}, "PBE0-D3(BJ)_entropy_at_298_K_J_per_mol_K": 75, "ωB97M-V_Gibbs_energy_at_1_bar_kJ_per_mol": {"298 K": 199, "500 K": 182, "700 K": 165}, "D3(BJ)_dispersion's_part_of_PBE0's_value_kJ_per_mol": 23.5}, "barrier": {"path": "One step, in the reactant's spin, in which one molecule of the co-reactant binds to the centre, and passes a hydrogen to the leaving ligand's donor atom. No other mechanism was searched, and one may be faster. Any complex of the two reactants isn't calculated here. Where a Lewis acid meets a base such as NH3 or H2O, the barrier from their complex can be higher by 100 kJ/mol or more.", "search": "It's the lowest found in 40 tries with the learned potential OrbMol-v2, refined in PBE0-D3(BJ). Only the potential's own saddle, which lies close by, was followed downhill to both sides.", "check_against_measurements": "This kind of step is unchecked, as the check had no such case. A check on 9 measured activation energies (of β-hydride elimination from alkyls of B, Al and Ga, and of the decay of SiH4, Si2H6 and GeH4) missed its marks, as only 5 gave a saddle in PBE0. With ωB97M-V added for such saddles, 9 of the same cases give one, and ωB97M-V is off by a mean of 10 kJ/mol (6.3%), and most on Si2H6, whose saddle lies under its products. Its changes between like molecules are 83% off, and too few are clear for a verdict.", "notes": ["In enthalpy the saddle lies below the separate products, so parting those takes more than this barrier."], "from_the_separate_reactants_to_the_saddle_without_tunnelling": {"enthalpy_at_298_K_kJ_per_mol": {"ωB97M-V": 217.0, "PBE0-D3(BJ)": 188.3, "r²SCAN-D4": 165.8, "ωB97M(2)": 209.9}, "agreement": "The 4 values agree on its sign. They span 51 kJ/mol, or 24% of ωB97M-V's.", "its_parts_kJ_per_mol": {"ωB97M-V electronic energy": 226.1, "spin–orbit shift": 0.0, "PBE0-D3(BJ) zero-point energy": -3.7, "heating to 298 K": -5.4}, "PBE0-D3(BJ)_entropy_at_298_K_J_per_mol_K": -161, "ωB97M-V_Gibbs_energy_at_1_bar_kJ_per_mol": {"298 K": 265, "500 K": 299, "700 K": 331}, "D3(BJ)_dispersion's_part_of_PBE0's_value_kJ_per_mol": -13.1}, "saddle_in_PBE0-D3(BJ)": {"imaginary_wavenumber_cm⁻¹": 1190, "breaking": [{"bond": "N–H", "length_Å": 1.39, "order": 0.37}, {"bond": "Mo–C", "length_Å": 3.039, "order": 0.05}], "forming": [{"bond": "C–H", "length_Å": 1.297, "order": 0.5}, {"bond": "Mo–N", "length_Å": 2.137, "order": 0.59}], "moving_hydrogen's_intrinsic_charge_e": 0.23, "centre's_intrinsic_charge_e": 0.84, "atoms_Å": "Mo 0.000 0.000 0.000; C 2.801 -0.206 1.163; C 2.179 0.672 2.108; C 2.315 0.529 3.592; C 1.496 -0.657 4.109; C 1.950 1.797 4.350; C 1.362 1.582 1.446; C 1.565 1.499 0.021; C 2.304 0.289 -0.164; H 3.832 -0.521 1.307; H 3.371 0.302 3.784; H 1.644 -0.778 5.184; H 0.433 -0.490 3.922; H 1.785 -1.585 3.616; H 2.155 1.676 5.415; H 0.887 2.021 4.242; H 2.516 2.657 3.988; H 0.784 2.355 1.930; H 1.457 2.335 -0.656; H 2.783 0.020 -1.097; C -2.013 -0.462 -1.024; C -1.624 0.844 -1.450; C -2.477 2.075 -1.353; C -1.666 3.359 -1.370; C -3.505 2.062 -2.483; C -0.395 0.702 -2.136; C -0.039 -0.681 -2.148; C -1.054 -1.398 -1.469; H -2.905 -0.692 -0.464; H -3.014 2.019 -0.402; H -0.928 3.365 -0.566; H -1.140 3.481 -2.320; H -2.320 4.224 -1.247; H -4.108 1.153 -2.464; H -4.176 2.920 -2.402; H -3.008 2.113 -3.455; H 0.169 1.500 -2.590; H 0.845 -1.102 -2.600; H -1.081 -2.461 -1.295; H -0.807 1.357 0.506; H -1.125 -0.301 1.232; N 0.790 -1.747 0.943; H 2.020 -1.228 1.328; H 0.206 -2.245 1.603; H 1.093 -2.418 0.245"}}, "rates": {"method": "Transition-state theory for this one path, with no tunnelling or recrossing, for a free precursor molecule in 100 Pa of the co-reactant. It's capped where the step or its reverse would outrun the collisions of hard spheres 5 Å across. Where the two bind by over about 90 kJ/mol, most of the precursor can be held as their complex, and reacts more slowly than this. It's the forward rate alone, in the high-pressure limit, so a small molecule at a reactor's pressure can be far slower, and a surface far faster. The rates aren't checked against measurements, and an error of 10 kJ/mol changes one 8-fold at 300 °C. The methods share their entropies, whose error can be tenfold too, and isn't in the spread.", "200 °C": {"log10_of_the_rate_per_s": {"ωB97M-V": -22.5, "PBE0-D3(BJ)": -19.3, "r²SCAN-D4": -16.8, "ωB97M(2)": -21.7}, "spread_across_methods_in_powers_of_ten": 5.6, "in_ωB97M-V": {"set_by": "the saddle", "ΔH_kJ_per_mol": 217, "log10_of_the_prefactor_of_exp(−ΔH/RT)_per_s": 1.5}}, "300 °C": {"log10_of_the_rate_per_s": {"ωB97M-V": -18.2, "PBE0-D3(BJ)": -15.6, "r²SCAN-D4": -13.6, "ωB97M(2)": -17.6}, "spread_across_methods_in_powers_of_ten": 4.7, "in_ωB97M-V": {"set_by": "the saddle", "ΔH_kJ_per_mol": 218, "log10_of_the_prefactor_of_exp(−ΔH/RT)_per_s": 1.6}}, "400 °C": {"log10_of_the_rate_per_s": {"ωB97M-V": -15.2, "PBE0-D3(BJ)": -13.0, "r²SCAN-D4": -11.3, "ωB97M(2)": -14.7}, "spread_across_methods_in_powers_of_ten": 4.0, "in_ωB97M-V": {"set_by": "the saddle", "ΔH_kJ_per_mol": 218, "log10_of_the_prefactor_of_exp(−ΔH/RT)_per_s": 1.7}}}, "species": [{"species": "Mo(iPrCp)2H2", "name": "dihydridobis(isopropylcyclopentadienyl)molybdenum", "formula": "C16H24Mo", "spin": "singlet", "spins_tried": ["singlet", "triplet"], "starts_relaxed": {"by the learned potential": 50, "by DFT, until clearly higher": 3}, "in_PBE0-D3(BJ)": {"bonds_to_the_centre": [{"ligand": "iPrCp", "count": 1, "binds": "by 5 of its 5 possible donor atoms", "distances_Å": {"Mo–C": [2.226, 2.258, 2.271, 2.308, 2.342]}, "sum_of_those_bonds'_orders": 1.71, "ligand's_intrinsic_charge_e": -0.2}, {"ligand": "iPrCp", "count": 1, "binds": "by 5 of its 5 possible donor atoms", "distances_Å": {"Mo–C": [2.224, 2.261, 2.263, 2.314, 2.332]}, "sum_of_those_bonds'_orders": 1.71, "ligand's_intrinsic_charge_e": -0.2}, {"ligand": "H", "count": 2, "distances_Å": {"Mo–H": 1.675}, "bond_order": 0.76, "relaxed_force_constant_N_per_m": 213, "ligand's_intrinsic_charge_e": -0.12}], "angles_degrees": {"H–Mo–H": [76], "H–Mo–iPrCp": [100, 101], "iPrCp–Mo–iPrCp": [153]}, "centre's_charge_e": {"intrinsic": 0.65, "Bader": 1.29}, "dipole_moment_D": 1.0, "highest_filled_level_eV": -4.84, "orbital_gap_eV": 4.55, "zero_point_energy_kJ_per_mol": 930.6, "entropy_at_298_K_J_per_mol_K": 550, "strongest_harmonic_infrared_bands_[cm⁻¹,km/mol]": [[777, 46], [3045, 72], [3119, 48], [3126, 97], [3133, 46]], "atoms_Å": "Mo 0.000 0.000 0.000; C 1.798 -1.098 0.849; C 1.303 -0.306 1.921; C 0.902 -0.804 3.282; C 0.362 -2.226 3.256; C -0.070 0.128 3.988; C 1.390 1.050 1.514; C 1.948 1.122 0.211; C 2.206 -0.219 -0.198; H 1.891 -2.171 0.850; H 1.833 -0.817 3.866; H 0.136 -2.562 4.269; H -0.555 -2.269 2.663; H 1.077 -2.929 2.825; H -0.300 -0.253 4.985; H -0.999 0.203 3.421; H 0.338 1.133 4.105; H 1.079 1.897 2.101; H 2.176 2.023 -0.333; H 2.658 -0.521 -1.129; C -0.947 -1.569 -1.328; C -2.034 -0.844 -0.769; C -3.161 -1.450 0.016; C -3.879 -0.440 0.896; C -4.137 -2.128 -0.944; C -1.915 0.500 -1.198; C -0.772 0.630 -2.029; C -0.175 -0.663 -2.116; H -0.780 -2.628 -1.215; H -2.726 -2.220 0.660; H -3.178 0.068 1.558; H -4.388 0.315 0.291; H -4.638 -0.937 1.503; H -3.636 -2.881 -1.555; H -4.942 -2.617 -0.392; H -4.587 -1.395 -1.618; H -2.582 1.302 -0.929; H -0.453 1.527 -2.533; H 0.694 -0.919 -2.700; H -0.749 1.361 0.626; H -0.923 -0.592 1.259"}}, {"species": "NH3", "name": "ammonia", "formula": "H3N", "smiles": "N", "spin": "singlet"}, {"species": "Mo(iPrCp)H2(NH2)", "name": "amidodihydrido(isopropylcyclopentadienyl)molybdenum", "formula": "C8H15MoN", "spin": "singlet", "spins_tried": ["singlet", "triplet"], "electronic_energies_of_other_low_spins_over_this_one_kJ_per_mol": {"triplet": {"ωB97M-V": 22.1, "PBE0-D3(BJ)": 21.0, "r²SCAN-D4": 19.3, "ωB97M(2)": 41.0}}, "starts_relaxed": {"by the learned potential": 66, "by DFT, until clearly higher": 6}, "in_PBE0-D3(BJ)": {"bonds_to_the_centre": [{"ligand": "iPrCp", "count": 1, "binds": "by 5 of its 5 possible donor atoms", "distances_Å": {"Mo–C": [2.169, 2.212, 2.226, 2.355, 2.364]}, "sum_of_those_bonds'_orders": 2.04, "ligand's_intrinsic_charge_e": -0.19}, {"ligand": "H", "count": 1, "distances_Å": {"Mo–H": 1.677}, "bond_order": 0.82, "relaxed_force_constant_N_per_m": 207, "ligand's_intrinsic_charge_e": -0.16}, {"ligand": "H", "count": 1, "distances_Å": {"Mo–H": 1.662}, "bond_order": 0.85, "relaxed_force_constant_N_per_m": 222, "ligand's_intrinsic_charge_e": -0.13}, {"ligand": "NH2", "count": 1, "distances_Å": {"Mo–N": 1.935}, "bond_order": 1.03, "relaxed_force_constant_N_per_m": 353, "ligand's_intrinsic_charge_e": -0.28}], "angles_degrees": {"H–Mo–H": [84], "H–Mo–N": [92, 101], "H–Mo–iPrCp": [96, 98], "N–Mo–iPrCp": [160]}, "centre's_charge_e": {"intrinsic": 0.76, "Bader": 1.45}, "dipole_moment_D": 1.49, "highest_filled_level_eV": -5.11, "orbital_gap_eV": 3.82, "zero_point_energy_kJ_per_mol": 547.8, "entropy_at_298_K_J_per_mol_K": 447, "strongest_harmonic_infrared_bands_[cm⁻¹,km/mol]": [[510, 77], [658, 126], [1920, 90], [1987, 79], [3120, 52]], "atoms_Å": "Mo 0.000 0.000 0.000; C -1.017 -1.570 1.180; C -1.215 -0.399 1.977; C -0.784 -0.251 3.404; C -0.549 1.197 3.802; C -1.818 -0.912 4.314; C -1.962 0.512 1.215; C -2.225 -0.052 -0.058; C -1.674 -1.378 -0.076; H -0.502 -2.459 1.508; H 0.161 -0.793 3.509; H -0.165 1.254 4.822; H -1.481 1.768 3.772; H 0.165 1.673 3.130; H -1.494 -0.869 5.356; H -1.973 -1.959 4.048; H -2.780 -0.400 4.238; H -2.233 1.509 1.520; H -2.781 0.422 -0.851; H -1.767 -2.101 -0.871; H -0.210 1.653 0.189; H 0.890 0.123 1.398; N 1.604 -0.041 -1.082; H 1.620 0.269 -2.048; H 2.551 -0.109 -0.740"}}, {"species": "iPrCpH", "name": "1-isopropylcyclopentadiene", "formula": "C8H12", "smiles": "CC(C)C1=CC=CC1", "spin": "singlet"}], "notes_on_the_results": {"doubts": ["Without the double hybrid the functionals' values of the barrier still span 51 kJ/mol, and no CCSD(T) decides between them."]}, "run_times": ["search over shapes, conformers and spins, with the learned potential OrbMol-v2, 4 runs (4 to 41 atoms): 11 to 524 s each on 4 vCPUs (AMD EPYC).", "PBE0-D3(BJ) relaxations and vibrations, in the DFT code, 2 runs (25 to 41 atoms): 920 to 1,126 s each on 16 vCPUs (AMD EPYC).", "single points in four functionals, with PBE0's charges and bond orders, in the DFT code, 4 runs (25 to 45 atoms): 161 to 655 s each on 16 vCPUs (AMD EPYC).", "PBE0-D3(BJ) relaxations and vibrations, in the DFT code (4 atoms): 7 s on 4 vCPUs (AMD EPYC).", "single points in four functionals, with PBE0's charges and bond orders, in the DFT code (4 atoms): 15 s on 4 vCPUs (AMD EPYC).", "PBE0-D3(BJ) relaxations and vibrations, in the DFT code (20 atoms): 41 s on 8 vCPUs (AMD EPYC).", "single points in four functionals, with PBE0's charges and bond orders, in the DFT code (20 atoms): 46 s on 8 vCPUs (AMD EPYC).", "PBE0 single points without and with spin–orbit coupling, in the DFT code, 2 runs (41 to 45 atoms): 26 to 51 s each on 16 vCPUs (AMD EPYC).", "CCSD(T) in a triple-zeta basis, and MP2 in a quadruple-zeta one, in the DFT code, 2 runs (25 to 41 atoms): 38 to 220 s each on one H200.", "PBE0 single points without and with spin–orbit coupling, in the DFT code (4 atoms): 3 s on 4 vCPUs (AMD EPYC).", "CCSD(T) in a triple-zeta basis, and MP2 in a quadruple-zeta one, in the DFT code (4 atoms): 3 s on 4 vCPUs (AMD EPYC).", "PBE0 single points without and with spin–orbit coupling, in the DFT code, 2 runs (20 to 25 atoms): 9 to 41 s each on 8 vCPUs (AMD EPYC).", "CCSD(T) in a triple-zeta basis, and MP2 in a quadruple-zeta one, in the DFT code (20 atoms): 212 s on 16 vCPUs (AMD EPYC).", "search for the saddle point, with the learned potential OrbMol-v2 (45 atoms): 2,361 s on 4 vCPUs (AMD EPYC).", "PBE0-D3(BJ) saddle search and vibrations, in the DFT code (45 atoms): 521 s on 16 vCPUs (AMD EPYC)."]}